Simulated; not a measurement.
{"title": "SiHCl₃(g) → SiCl₃* + H*, at two bonded surface atoms (bare Si and bare Si) on otherwise H-covered Si(110)", "sort": "dissociative adsorption", "process": "epitaxy on Si from the vapour, or its doping, pretreatment or contamination", "equation": "SiHCl₃(g) → SiCl₃* + H*", "surface": "H-covered Si(110): unreconstructed. Each dangling bond bears H, except at the reacting site. The site is two bonded surface atoms (Si and Si), which are bare. What it costs to uncover a site isn't counted. In the equation, * marks a group on the surface.", "molecules": ["trichlorosilane"], "series": [{"series": "dissociative adsorption, as the reaction changes (crystal: Si; face: (110); cover of the other sites: H; at two bonded surface atoms (bare Si and bare Si))", "what_changes": "the reaction", "here": "SiHCl₃(g) → SiCl₃* + H*"}, {"series": "dissociative adsorption, as the face changes (reaction: SiHCl₃(g) → SiCl₃* + H*; crystal: Si; cover of the other sites: H)", "what_changes": "the face", "here": "(110), at two bonded surface atoms (bare Si and bare Si)"}, {"series": "dissociative adsorption, as the crystal changes (reaction: SiHCl₃(g) → SiCl₃* + H*; face: (110); cover of the other sites: H; site: two bonded surface atoms)", "what_changes": "the crystal", "here": "Si, at two bonded surface atoms (bare Si and bare Si)"}, {"series": "dissociative adsorption, as the site changes (reaction: SiHCl₃(g) → SiCl₃* + H*; crystal: Si; face: (110); cover of the other sites: H)", "what_changes": "the site", "here": "at two bonded surface atoms (bare Si and bare Si)"}], "method": {"slab": "The slab has 5 atomic layers, and was built at the bulk's r²SCAN+rVV10 lattice constants. Its lowest layer is held, as is the underside's ending of H. The top's reconstruction and cover were chosen, and weren't tested against others. For this record DFT relaxed all but the 24 held atoms of the slab's 82 (Si₆₀H₂₂), in a periodic cell of 11.53 by 10.87 Å at 90° (1.25 nm²) that is 27.5 Å high.", "dft": "Plane-wave PAW DFT in our DFT code, with a cutoff of 510 eV (around which the plane waves fade out), a 2×2 mesh of k-points shifted from Γ by 0.5 and 0.5 of a step, Gaussian smearing of 0.02 eV and a dipole correction. Each gas is one molecule in a box, at the same cutoff. Structures were converged on r²SCAN+rVV10's own forces, to 0.03 eV/Å unless a doubt says otherwise, by our optimiser, in which a learned potential only chooses the next point. Each energy is then a single point with a search for lower electronic states, magnetic ones included. The values in HSE06-D3(BJ), rev-vdW-DF2 and RPBE are such single points on r²SCAN+rVV10's structures, and not those methods' own minima or saddles. RPBE has no dispersion term, so can put a state that dispersion binds, as it does a large adsorbed molecule, far too high.", "search": "Paths were searched with the potential PET-MAD (PET-MAD-S 1.6, learned from r²SCAN without spin), with D3(BJ) added. From 2 choices of reacting atoms it relaxed 96 poses with the bonds half made, tried to climb from 2 of them to saddles, and drove the bonds from 10 other starts, and found 9 paths, repeats included. One of the lowest paths was then tried in DFT. Each saddle has a negative curvature in DFT, and was followed down on both sides. A lower path, or another reaction altogether, may exist. Any barrier between the gas and the path's start wasn't searched for in DFT.", "clusters": "A value “on a cluster” is the slab's in HSE06-D3(BJ), plus the named method's less HSE06-D3(BJ)'s on H13Cl3Si7, which is cut from each structure around the reacting atoms, with H on its 10 cut bonds. A gas is its own cluster. Those runs are our DFT code's, all-electron and scalar-relativistic, with the functionals in x2c-TZVPPall with added diffuse functions, and with no counterpoise correction. CCSD(T) is on restricted Hartree–Fock orbitals, with a frozen core and frozen natural orbitals, in x2c-TZVPPall, and MP2 adds the step to x2c-QZVPPall with diffuse functions, without extrapolating. Whatever the cluster leaves out, such as most of a molecule's binding by dispersion, stays the hybrid's. As a test of the cut, the change from r²SCAN+rVV10 to HSE06-D3(BJ) in the barrier differs by 0.03 eV between cluster and slab, or 5% of that value.", "zero_point_terms": "They are harmonic, from the vibrations of 13 atoms at and around the reacting bonds, with all the others held. Each is for r²SCAN+rVV10's own states, and needn't suit a method whose value is between others.", "warnings": "The optimiser's points go through the program's interface for dynamics, which can warn of a trajectory's energy whenever the search jumps to an unrelated structure. A real change of electronic state at a given structure shows against its single point, and is then listed as a doubt."}, "known_errors": ["This sort of step missed our check against measurements. Against 3 measured activation energies of hydrides' and HCl's sticking on Si(001) and Ge(001), with zero-point terms added and the lowest of our mechanisms for each, r²SCAN+rVV10 was off by 0.33 eV on average (98% of their mean size), and too low in each. On the same structures the error was 0.26 eV (77%) in HSE06-D3(BJ), 0.21 eV (62%) in rev-vdW-DF2, 0.19 eV (57%) in RPBE. An apparent activation energy of sticking is only a rough measure of the saddle's energy from the gas.", "In 94 random steps of this kind, a second search with two to four times the tries found a path more than 0.1 eV lower, or one with no barrier, in 6, where barriers averaged 1.0 eV. Six slower ones hadn't ended, and neither search can find a mechanism that wasn't among its routes.", "On our structures, mostly of non-metals, VASP's single points repeated 133 of r²SCAN+rVV10's barriers to 0.008 eV on average (1% of their mean size), and 159 reaction energies to 0.012 eV (1%). A finer k-mesh moved such values by under 0.01 eV on average (under 1%), and by 0.17 eV at most.", "Energies are electronic ones, extrapolated to no smearing, with no zero-point, thermal or entropy terms and no spin–orbit coupling. They hold for this slab and coverage, and the slab's size wasn't varied for this case."], "reacting_bonds": {"site_and_mechanism": "SiCl₃ goes to a surface Si atom and H to the other", "bonds_to_form": ["Si83–Si5", "H87–Si2"], "bonds_to_break": ["Si83–H87"]}, "outcome": "One saddle was found on the path.", "values": [{"quantity": "barrier", "definition": "The energy of the saddle less that of the path's start.", "eV": {"r²SCAN+rVV10": 0.55, "CCSD(T) on a cluster": 0.72, "HSE06-D3(BJ)": 0.57, "rev-vdW-DF2": 0.59, "RPBE": 0.68, "ωB97M-V on a cluster": 0.67}, "agreement": "The slab's 3 methods with dispersion span 0.04 eV, or 7% of r²SCAN+rVV10's value.", "zero_point_term_to_add_eV": {"r²SCAN+rVV10": -0.01}}, {"quantity": "saddle's energy from the gas", "definition": "The energy of the saddle less that of the reactants apart. It's negative where the saddle lies below the gas's level.", "eV": {"r²SCAN+rVV10": 0.17, "CCSD(T) on a cluster": 0.27, "HSE06-D3(BJ)": 0.01, "rev-vdW-DF2": 0.21, "RPBE": 0.97, "ωB97M-V on a cluster": 0.19}, "agreement": "The slab's 3 methods with dispersion agree on the sign, and span 0.20 eV, or 118% of r²SCAN+rVV10's value. RPBE, without dispersion, has the same sign as r²SCAN+rVV10.", "zero_point_term_to_add_eV": {"r²SCAN+rVV10": -0.01}}, {"quantity": "reverse barrier", "definition": "The energy of the saddle less that of the path's end.", "eV": {"r²SCAN+rVV10": 2.46, "CCSD(T) on a cluster": 2.6, "HSE06-D3(BJ)": 2.44, "rev-vdW-DF2": 2.31, "RPBE": 2.27, "ωB97M-V on a cluster": 2.53}, "agreement": "The slab's 3 methods with dispersion span 0.15 eV, or 6% of r²SCAN+rVV10's value.", "zero_point_term_to_add_eV": {"r²SCAN+rVV10": -0.04}}, {"quantity": "largest rise", "definition": "Each method's own largest rise from one state to a later one, between the reactants and the products, among the states that it calculated. In r²SCAN+rVV10 it's from the path's start to the saddle.", "eV": {"r²SCAN+rVV10": 0.55, "CCSD(T) on a cluster": 0.72, "HSE06-D3(BJ)": 0.57, "rev-vdW-DF2": 0.59, "RPBE": 0.97, "ωB97M-V on a cluster": 0.67}, "agreement": "The slab's 3 methods with dispersion span 0.04 eV, or 7% of r²SCAN+rVV10's value.", "zero_point_term_to_add_eV": {"r²SCAN+rVV10": -0.01}}, {"quantity": "adsorption energy", "definition": "The energy of the path's start less that of the reactants apart. It's negative where the gas binds, before it reacts. Only places near the reacting sites were searched.", "eV": {"r²SCAN+rVV10": -0.37, "CCSD(T) on a cluster": -0.45, "HSE06-D3(BJ)": -0.56, "rev-vdW-DF2": -0.38, "RPBE": 0.29, "ωB97M-V on a cluster": -0.48}, "agreement": "The slab's 3 methods with dispersion agree on the sign, and span 0.19 eV, or 51% of r²SCAN+rVV10's value. RPBE, without dispersion, has the opposite sign to r²SCAN+rVV10.", "zero_point_term_to_add_eV": {"r²SCAN+rVV10": 0.01}}, {"quantity": "reaction energy", "definition": "The energy of the path's end less that of the reactants apart. It's negative where the step releases energy. The product is the minimum in which this path ends, and may not be the lowest.", "eV": {"r²SCAN+rVV10": -2.28, "CCSD(T) on a cluster": -2.32, "HSE06-D3(BJ)": -2.43, "rev-vdW-DF2": -2.1, "RPBE": -1.3, "ωB97M-V on a cluster": -2.34}, "agreement": "The slab's 3 methods with dispersion agree on the sign, and span 0.33 eV, or 14% of r²SCAN+rVV10's value. RPBE, without dispersion, has the same sign as r²SCAN+rVV10.", "zero_point_term_to_add_eV": {"r²SCAN+rVV10": 0.03}}], "rate_constants": {"about": "log₁₀ of rates in s⁻¹ over one saddle at one site, by harmonic transition-state theory. Each takes its method's energies, and r²SCAN+rVV10's quantum vibrations of the atoms that the zero-point terms cover, with those under 50 cm⁻¹ raised to that. The spread is that of the methods with dispersion. It isn't the whole error, since tunnelling, other paths, anharmonic motion and the other atoms' entropy are left out. None is given where a barrier is too low for the theory, or from a molecule that the method binds by under 3kT. They haven't been checked against measurements, and aren't rates of growth or etching.", "tables": [{"of": "From the gas over the saddle. It's for a free site and an ideal gas at 1 Torr, and holds while adsorbed molecules mostly desorb again. None is given where they would mostly fill the site.", "rates": [{"celsius": 400, "log10_per_second": {"r²SCAN+rVV10": -0.8, "CCSD(T) on a cluster": -1.5, "HSE06-D3(BJ)": 0.5, "rev-vdW-DF2": -1.1, "RPBE": -6.7, "ωB97M-V on a cluster": -0.9}, "spread_in_decades": 2.0}, {"celsius": 600, "log10_per_second": {"r²SCAN+rVV10": -0.3, "CCSD(T) on a cluster": -0.9, "HSE06-D3(BJ)": 0.7, "rev-vdW-DF2": -0.5, "RPBE": -4.9, "ωB97M-V on a cluster": -0.4}, "spread_in_decades": 1.6}, {"celsius": 800, "log10_per_second": {"r²SCAN+rVV10": 0.0, "CCSD(T) on a cluster": -0.4, "HSE06-D3(BJ)": 0.8, "rev-vdW-DF2": -0.1, "RPBE": -3.7, "ωB97M-V on a cluster": 0.0}, "spread_in_decades": 1.2}, {"celsius": 1000, "log10_per_second": {"r²SCAN+rVV10": 0.3, "CCSD(T) on a cluster": -0.1, "HSE06-D3(BJ)": 1.0, "rev-vdW-DF2": 0.2, "RPBE": -2.8, "ωB97M-V on a cluster": 0.3}, "spread_in_decades": 1.1}]}, {"of": "From the path's start over the saddle. The molecule can desorb instead, so this doesn't rank gases by how readily they react.", "rates": [{"celsius": 400, "log10_per_second": {"r²SCAN+rVV10": 7.7, "CCSD(T) on a cluster": 6.4, "HSE06-D3(BJ)": 7.6, "rev-vdW-DF2": 7.4, "RPBE": null, "ωB97M-V on a cluster": 6.8}, "spread_in_decades": 1.3}, {"celsius": 600, "log10_per_second": {"r²SCAN+rVV10": 8.6, "CCSD(T) on a cluster": 7.6, "HSE06-D3(BJ)": 8.5, "rev-vdW-DF2": 8.4, "RPBE": null, "ωB97M-V on a cluster": 7.9}, "spread_in_decades": 1.0}, {"celsius": 800, "log10_per_second": {"r²SCAN+rVV10": 9.2, "CCSD(T) on a cluster": 8.4, "HSE06-D3(BJ)": 9.1, "rev-vdW-DF2": 9.0, "RPBE": null, "ωB97M-V on a cluster": 8.6}, "spread_in_decades": 0.8}, {"celsius": 1000, "log10_per_second": {"r²SCAN+rVV10": 9.6, "CCSD(T) on a cluster": 8.9, "HSE06-D3(BJ)": 9.5, "rev-vdW-DF2": 9.4, "RPBE": null, "ωB97M-V on a cluster": 9.1}, "spread_in_decades": 0.7}]}, {"of": "Backwards from the path's end over the saddle.", "rates": [{"celsius": 400, "log10_per_second": {"r²SCAN+rVV10": -5.1, "CCSD(T) on a cluster": -6.1, "HSE06-D3(BJ)": -4.9, "rev-vdW-DF2": -4.0, "RPBE": -3.6, "ωB97M-V on a cluster": -5.6}, "spread_in_decades": 2.1}, {"celsius": 600, "log10_per_second": {"r²SCAN+rVV10": -0.9, "CCSD(T) on a cluster": -1.7, "HSE06-D3(BJ)": -0.8, "rev-vdW-DF2": -0.1, "RPBE": 0.2, "ωB97M-V on a cluster": -1.3}, "spread_in_decades": 1.6}, {"celsius": 800, "log10_per_second": {"r²SCAN+rVV10": 1.7, "CCSD(T) on a cluster": 1.1, "HSE06-D3(BJ)": 1.8, "rev-vdW-DF2": 2.4, "RPBE": 2.6, "ωB97M-V on a cluster": 1.4}, "spread_in_decades": 1.3}, {"celsius": 1000, "log10_per_second": {"r²SCAN+rVV10": 3.5, "CCSD(T) on a cluster": 3.0, "HSE06-D3(BJ)": 3.6, "rev-vdW-DF2": 4.1, "RPBE": 4.3, "ωB97M-V on a cluster": 3.3}, "spread_in_decades": 1.1}]}]}, "states": {"about": "All of these are r²SCAN+rVV10's, unless a key names another method. An atom's number is its place in the cell, and a bonded neighbour is any atom within about 1.3 times the sum of the covalent radii, which at a saddle can be a mere contact. Energies count from the surface before the step, with any arriving gas far away. An imaginary wavenumber is from DFT's curvature along a direction that the optimiser's model gave, so its size is a lower limit. Stiff vibrations are the harmonic ones above 1300 cm⁻¹, of the atoms around the reacting bonds alone. Bader's charges are left out where their basins were doubtful, and on a slab with covalent bonds between like atoms, where their signs can mislead. Löwdin's are on another scale, and are too positive by the electrons that their orbitals miss, as their mean shows. A slab's gap and edges are those of the whole thin slab at its k-points, surface states and underside included, so they aren't the material's own. Those points omit Γ, so they can overstate even the slab's gap, and serve only to compare states. Where a molecule has no bound empty level, its LUMO is a state of its box. The dipole is the whole cell's, and is positive where its positive end is on top.", "in_order": [{"state": "the surface before the step", "is": "a minimum", "stiff_vibrations_per_cm": [2136, 2160], "bonded_neighbours_Å": {"Si2": "Si5 2.28, Si4 2.37, Si14 2.41", "Si5": "Si2 2.28, Si17 2.32, Si3 2.34"}, "loewdin_charges_e": {"Si2": -0.14, "Si5": 0.22, "mean of all atoms": 0.04}, "gap_eV": {"r²SCAN+rVV10": 1.0, "HSE06-D3(BJ)": 1.41}, "band_edges_from_the_vacuum_eV": {"r²SCAN+rVV10": {"highest_filled": -5.14, "lowest_empty": -4.15}, "HSE06-D3(BJ)": {"highest_filled": -5.35, "lowest_empty": -3.94}}, "dipole_e_Å": -0.07}, {"state": "the arriving gas", "is": "a molecule of SiHCl₃", "lengths_Å": {"Si83–H87": 1.47}, "stiff_vibrations_per_cm": [2303], "bonded_neighbours_Å": {"Si83": "H87 1.47, Cl86 2.03, Cl84 2.03, Cl85 2.03", "H87": "Si83 1.47"}, "loewdin_charges_e": {"Si83": 1.09, "H87": -0.08, "mean of all atoms": 0.07}, "homo_lumo_gap_eV": {"r²SCAN+rVV10": 7.45, "HSE06-D3(BJ)": 8.21}}, {"state": "the path's start", "is": "a minimum", "energy_eV": -0.37, "lengths_Å": {"Si83–Si5": 4.44, "H87–Si2": 2.62, "Si83–H87": 1.48}, "stiff_vibrations_per_cm": [2140, 2164, 2198], "bonded_neighbours_Å": {"Si2": "Si5 2.28, Si14 2.33, Si4 2.34", "Si5": "Si2 2.28, Si3 2.38, Si17 2.42", "Si83": "H87 1.48, Cl86 2.02, Cl85 2.03, Cl84 2.03", "H87": "Si83 1.48"}, "loewdin_charges_e": {"Si2": 0.21, "Si5": -0.15, "Si83": 1.07, "H87": -0.12, "mean of all atoms": 0.04}, "gap_eV": {"r²SCAN+rVV10": 1.01, "HSE06-D3(BJ)": 1.41}, "dipole_e_Å": -0.1}, {"state": "the saddle", "is": "a saddle", "energy_eV": 0.17, "lengths_Å": {"Si83–Si5": 3.12, "H87–Si2": 1.69, "Si83–H87": 1.61}, "angles_deg": {"H87–Si83–Si5": 71, "Si83–H87–Si2": 117}, "imaginary_wavenumber_per_cm": 149, "stiff_vibrations_per_cm": [1540, 2161, 2180], "bonded_neighbours_Å": {"Si2": "H87 1.69, Si5 2.31, Si14 2.36, Si4 2.36, Si83 2.80", "Si5": "Si2 2.31, Si3 2.37, Si17 2.38", "Si83": "H87 1.61, Cl86 2.02, Cl85 2.03, Cl84 2.06, Si2 2.80", "H87": "Si83 1.61, Si2 1.69"}, "loewdin_charges_e": {"Si2": 0.23, "Si5": -0.22, "Si83": 1.07, "H87": -0.06, "mean of all atoms": 0.04}, "gap_eV": {"r²SCAN+rVV10": 1.26, "HSE06-D3(BJ)": 1.69}, "dipole_e_Å": -0.04}, {"state": "the path's end", "is": "a minimum", "energy_eV": -2.28, "lengths_Å": {"Si83–Si5": 2.39, "H87–Si2": 1.49, "Si83–H87": 3.76}, "stiff_vibrations_per_cm": [2163, 2169, 2171], "bonded_neighbours_Å": {"Si2": "H87 1.49, Si14 2.34, Si4 2.35, Si5 2.36", "Si5": "Si3 2.36, Si2 2.36, Si17 2.39, Si83 2.39", "Si83": "Cl85 2.05, Cl86 2.05, Cl84 2.05, Si5 2.39", "H87": "Si2 1.49"}, "loewdin_charges_e": {"Si2": 0.15, "Si5": -0.04, "Si83": 0.91, "H87": -0.04, "mean of all atoms": 0.04}, "gap_eV": {"r²SCAN+rVV10": 2.05, "HSE06-D3(BJ)": 2.49}, "dipole_e_Å": -0.23}]}, "structures": {"about": "Positions in Å of the reacting groups and the atoms that hold them, with the vacuum along +z. The slab is periodic in its plane, so two bonded atoms may be printed a cell apart. The minima and saddles are r²SCAN+rVV10's.", "the path's start": "Si2 4.05 1.73 14.46; Si3 7.65 1.40 14.86; Si4 1.97 2.73 14.82; Si5 5.85 2.92 15.20; Si14 3.87 -0.04 12.96; Si17 5.71 4.02 13.06; Si83 3.92 -0.10 17.82; Cl84 3.75 -2.00 18.51; Cl85 2.33 1.01 18.43; Cl86 5.64 0.72 18.52; H87 3.95 -0.10 16.35", "the saddle": "Si2 3.98 1.63 14.61; Si3 7.65 1.38 14.85; Si4 1.90 2.73 14.82; Si5 5.85 2.88 15.14; Si14 3.83 -0.06 12.96; Si17 5.77 4.05 13.07; Si83 4.16 1.55 17.40; Cl84 2.55 0.54 18.19; Cl85 3.88 3.44 18.10; Cl86 5.84 0.72 18.14; H87 3.94 0.74 16.04", "the path's end": "Si2 3.83 1.33 14.87; Si3 7.70 1.33 14.87; Si4 1.92 2.70 14.88; Si5 5.77 2.67 14.98; Si14 3.85 -0.01 12.95; Si17 5.76 4.09 13.05; Si83 5.76 3.38 17.26; Cl84 4.11 2.57 18.18; Cl85 5.76 5.36 17.81; Cl86 7.40 2.57 18.19; H87 3.81 0.41 16.04"}, "run_times": ["relaxations with the learned potential PET-MAD and D3(BJ) (82 atoms): 29 s on 8 vCPUs (AMD EPYC).", "search for the step's paths with the learned potential PET-MAD and D3(BJ) (87 atoms): 1,297 s on 16 vCPUs (AMD EPYC).", "r²SCAN+rVV10 relaxation in our DFT code, with the learned potential PET-MAD choosing the steps, 4 runs (82 to 87 atoms): 39 to 103 s each on 16 vCPUs (AMD EPYC).", "r²SCAN+rVV10 single point in our DFT code, with a search for lower electronic states, 7 runs (82 to 87 atoms): 81 to 145 s each on 16 vCPUs (AMD EPYC, Intel Xeon).", "r²SCAN+rVV10 relaxation of a molecule in our DFT code, with the learned potential PET-MAD choosing the steps (5 atoms): 15 s on 8 vCPUs (AMD EPYC).", "r²SCAN+rVV10 single point of a molecule in our DFT code, with a search for lower electronic states (5 atoms): 18 s on 8 vCPUs (AMD EPYC).", "r²SCAN+rVV10 search for saddles and their ends in our DFT code, with the learned potential PET-MAD choosing the steps (87 atoms): 421 s on 16 vCPUs (AMD EPYC).", "rev-vdW-DF2 single point of a molecule in our DFT code, with a search for lower electronic states (5 atoms): 12 s on 8 vCPUs (AMD EPYC).", "RPBE single point of a molecule in our DFT code, with a search for lower electronic states (5 atoms): 7 s on 8 vCPUs (AMD EPYC).", "HSE06-D3(BJ) single point of a molecule in our DFT code, with a search for lower electronic states (5 atoms): 16 s on 8 vCPUs (AMD EPYC).", "rev-vdW-DF2 single point in our DFT code, with a search for lower electronic states (82 atoms): 45 s on 16 vCPUs (AMD EPYC).", "RPBE single point in our DFT code, with a search for lower electronic states (82 atoms): 38 s on 16 vCPUs (AMD EPYC).", "HSE06-D3(BJ) single point in our DFT code, with a search for lower electronic states (82 atoms): 13 s on one H200.", "rev-vdW-DF2 single points on 3 structures in our DFT code, with a search for lower electronic states (87 atoms): 220 s on 16 vCPUs (AMD EPYC).", "RPBE single points on 3 structures in our DFT code, with a search for lower electronic states (87 atoms): 148 s on 16 vCPUs (AMD EPYC).", "HSE06-D3(BJ) single points on 3 structures in our DFT code, with a search for lower electronic states (87 atoms): 62 s on one H200.", "r²SCAN+rVV10 force constants by finite differences in our DFT code, 4 runs (82 to 87 atoms): 237 to 846 s each on 16 vCPUs (AMD EPYC).", "r²SCAN+rVV10 force constants by finite differences in our DFT code (5 atoms): 65 s on 8 vCPUs (AMD EPYC).", "single points of a molecule or a capped cluster in HSE06-D3(BJ), ωB97M-V, r²SCAN+rVV10, in a triple-zeta basis, in our DFT code, 5 runs (5 to 23 atoms): 5 to 51 s each on 8 vCPUs (AMD EPYC, Intel Xeon).", "CCSD(T) of a molecule or a capped cluster in a triple-zeta basis, with MP2 in a quadruple-zeta one, in our DFT code (18 atoms): 57 s on 16 vCPUs (AMD EPYC).", "CCSD(T) of a molecule or a capped cluster in a triple-zeta basis, with MP2 in a quadruple-zeta one, in our DFT code (5 atoms): 10 s on 8 vCPUs (AMD EPYC).", "CCSD(T) of a molecule or a capped cluster in a triple-zeta basis, with MP2 in a quadruple-zeta one, in our DFT code, 3 runs (23 atoms): 108 to 120 s each on 32 vCPUs (AMD EPYC)."]}